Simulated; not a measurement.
{"formula": "Sr4BiTe3", "space_group": "Pm-3m", "property": "plasma frequency and Fermi velocity", "method": {"name": "r²SCAN+rVV10", "program": "The DFT code and BoltzTraP2 26.3.1", "known_error": "In our tests on 28 metals, its plasma frequencies missed the measured ones by 13% in the median and were mostly too high, most of all in the magnets Fe and FeSn, at 1.7 and 2.6 times the measured."}, "notes": ["BoltzTraP2 interpolated the bands from 40 irreducible k-points. The sums over the Fermi surface are at 300 K, without spin–orbit coupling. The plasma frequency is Drude's, unscreened. All electrons are taken to have one mean free path λ, which isn't calculated. Correlations that make electrons heavier are left out.", "These are the figures of the magnetic order that is given, and can change much with that order."], "caution": "The crystal's structure or ground state is in some doubt; see the notes after the results.", "structure": {"cell": {"a": 6.694}, "sites": [["Sr", "1a", 0, 0, 0], ["Sr", "3c", 0, 0.5, 0.5], ["Bi", "1b", 0.5, 0.5, 0.5], ["Te", "3d", 0.5, 0, 0]], "relaxed_in": "r²SCAN+rVV10", "starting_structure": "a calculated one from the Alexandria database"}, "values": {"plasma_frequency_eV": 2.06, "rms_fermi_velocity_1e5_m_per_s": 3.29, "resistivity_times_mean_free_path_1e-16_ohm_m2": 40.1, "spin_polarisation_of_current_percent": -8}, "ground_state": {"method": "r²SCAN+rVV10", "program": "dft", "energy_above_hull_meV_per_atom": 105, "magnetic_order": "ferromagnetic", "kind_of_order_is_decided_in_this_method": false}, "notes_on_the_results": {"notes": ["The mean plasma frequency is 1.39 eV for the majority spin and 1.51 eV for the minority spin, which add in squares. In these sums the two spins have 0.27 and 0.29 states per eV and atom, with root-mean-square velocities of 3.21 and 3.36 × 10⁵ m/s. With one relaxation time, the current's spin polarisation is 8%, in favour of the minority spin.", "The remaining notes are on the crystal's structure and ground state.", "The magnetic order is undecided, since the lowest states are too close to rank with confidence. DFT often gives a metal weak moments that the real one lacks, so this one's may not be real.", "Spin–orbit coupling takes the ground state's density of states at the Fermi level from 0.55 to 0.36 per eV per atom. So large a change may come from a sharp peak, and is then unreliable."]}, "run_times": {"this_property": ["r²SCAN+rVV10 single point with band energies, 3 runs (8 atoms, 500 k-points, spin-polarised): from 19 s (bands at 19 k-points) to 26 s (bands at 320 k-points) on 16 vCPUs (Intel Xeon), summing to 70 s.", "BoltzTraP2, band interpolation and Boltzmann transport, 2 runs (8 atoms, 6 bands): 2 s (19 irreducible k-points) and 2 s (40 irreducible k-points) on 4 vCPUs (AMD EPYC).", "Together these used 19 vCPU-minutes."]}}